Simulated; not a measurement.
{"formula": "Nb3Te0.25Pt0.75", "space_group": "Pm-3n", "property": "random alloy", "of": {"alloy": "Nb3Te1-xPtx", "x": 0.75}, "method": {"name": "r²SCAN on a special quasirandom cell of 64 atoms, at 0 K and without the entropy of mixing", "program": "The DFT code, and icet 4.0 for the arrangement", "known_error": "We have no test on such alloys, and in our tests on eight alloys of two metals, the mixing energy missed the measured or fitted one by 17 meV per atom on average, and by 48 in Cu–Au."}, "notes": ["Neither end member was found to have moments, and the cell was calculated without spin.", "The cell holds only 4 Te atoms, so it is a rough stand-in for a random alloy.", "The distances are means over each shared site's 12 nearest atoms.", "The formation energy is relative to bcc Nb, fcc Pt and trigonal Te."], "structure": {"cell": {"a": 5.197}, "sites": [["Nb", "6c", 0.25, 0, 0.5], [{"Te": 0.25, "Pt": 0.75}, "2a", 0, 0, 0]], "relaxed_in": "r²SCAN", "starting_structure": "one between the relaxed Nb3Te and Nb3Pt, both begun in the structure of Nb3Te, which is a measured one from the Crystallography Open Database"}, "values": {"mixing_energy_meV_per_atom": 11.7, "interaction_parameter_eV_per_shared_site": 0.25, "formation_energy_eV_per_atom": -0.389, "density_g_per_cm3": 10.81, "volume_Å3_per_atom": 17.55, "volume_above_vegards_law_percent": 0.1, "mean_nearest_neighbour_distances_Å": {"Nb–Te": 2.92, "Nb–Pt": 2.9}}, "ground_state": {"method": "r²SCAN", "program": "dft", "energy_above_hull_meV_per_atom": 32}, "notes_on_the_results": {"notes": ["Among measured and predicted phases the hull is of Nb13Pt3 (Fm-3), Nb3Pt (Pm-3n) and Nb9Te8 (P1), and lies 20 meV per atom below the end members in this structure, from which the mixing energy is taken.", "The mixing energy takes the end members on the cell's own k-points, and would be 11.6 meV per atom with them on their usual meshes. In our tests on small cells of metals, the k-points left errors of up to 4 meV per atom in the mixing energy.", "The structure is the supercell's average, in Nb3Te's symmetry, and the atoms lie up to 0.09 Å from its sites. A learned potential took the relaxation's first steps, and DFT finished it."]}, "run_times": {"this_property": ["The learned potential PET-MAD, first guess at the structure, which DFT may not use, 2 runs (8 atoms): 11 s each on 4 vCPUs (Intel Xeon).", "r²SCAN single point, 5 runs (8 atoms): from 5 s (686 k-points) to 8 s (256 k-points, spin-polarised, light settings) on 4 vCPUs (AMD EPYC), summing to 32 s.", "r²SCAN relaxation (8 atoms, 256 k-points, 4 steps): 5 s on 4 vCPUs (AMD EPYC).", "r²SCAN single point with band energies (8 atoms, 500 k-points, bands at 78 k-points): 9 s on 4 vCPUs (AMD EPYC).", "r²SCAN single point with density of states (8 atoms, 128 k-points, 1,024-point k-mesh for the density of states): 9 s on 4 vCPUs (AMD EPYC).", "r²SCAN+SOC single point with density of states (8 atoms, 128 k-points, 1,024-point k-mesh for the density of states): 8 s on 16 vCPUs (AMD EPYC).", "r²SCAN single point, 15 runs: from 5 s (8 atoms, 256 k-points, light settings) to 75 s (8 atoms, 800 k-points) on 4 vCPUs (Intel Xeon), summing to 5.5 min.", "r²SCAN single point, 4 runs: from 16 s (16 atoms, 128 k-points, spin-polarised, light settings) to 4.2 min (64 atoms, 100 k-points) on 16 vCPUs (Intel Xeon), summing to 5.0 min.", "r²SCAN relaxation (8 atoms, 7×7×7 k-mesh, 3 steps): 12 s on 4 vCPUs (Intel Xeon).", "r²SCAN relaxation (64 atoms, 45 k-points, 6 steps): 5.2 min on 16 vCPUs (Intel Xeon).", "r²SCAN single point with band energies (8 atoms, 500 k-points, bands at 78 k-points): 17 s on 4 vCPUs (Intel Xeon).", "The learned potential PET-MAD, relaxations of the shaken end members, with the choice of their supercell (64 atoms): 24 s on 4 vCPUs (AMD EPYC).", "icet and the learned potential PET-MAD, search for a special quasirandom structure, and its relaxation to start DFT from (64 atoms): 35 s on 4 vCPUs (AMD EPYC).", "Together these used 3.3 vCPU-hours.", "Of these, the runs added for a random alloy's supercell (methods run: a learned potential, r²SCAN) used 3.3 vCPU-hours.", "A calculation may also rest on runs that weren't added for it.", "Its runs, timed or not, include those on its pure end members."]}}